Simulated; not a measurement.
{"material": "amorphous Ti₄₂Al₂₉Hf₂₉ oxide", "family": "amorphous high-κ oxides", "design": {"base": "Ti", "second": "Al", "second_percent": 29, "third": "Hf", "third_percent": 29, "fourth": null, "fourth_percent": 0, "nitrogen": 0}, "nominal_atomic_percent": {"Al": 10.16, "Hf": 10.16, "O": 64.97, "Ti": 14.71}, "method": "One cell of this glass, which learned potentials quenched from the melt and DFT then relaxed. One cell's values scatter about the glass's. Springs kept the hot anions from pairing. So fast a quench leaves more disorder than a real glass has, and the composition may really crystallise or unmix. VASP then calculated the cells in r²SCAN+rVV10 at one k-point, without spin. A cell counts as relaxed if no force is over 0.15 eV/Å. A learned potential proposes how the ions follow a strain or a field, and directions in which it slides are pinned. That can leave one cell's modulus a fifth too high. The moduli are Voigt's averages, an upper bound. Neighbours are counted within 1.32 times the cation's usual distance to its three nearest anions, and their means are over the cations. The mean bond length averages each kind of bond's median. The formation energy is from the elements' crystals and molecules, whose runs had their own cutoff and k-meshes, with no correction. The electrons' responses are plain r²SCAN's. The spectrum is of independent electrons on a finer mesh, with the empty bands raised by HSE06's shift. Tauc's line is fitted where α is 30,000 to 200,000 per cm, and no gap is given where it ends well below the cells' lowest transitions. The index is at 633 nm, from ε∞ in a finite field, with that spectrum's dispersion.", "check_against_measurements": {"summary": "Against measurements on dense films and bulk glasses of oxides and oxynitrides, this method's mean error, and its root-mean-square error in a change, were: density 1% low and 5% (45 cases); Young's modulus 18% low and 21% (29 cases); index 1% high and 3% (34 cases); dielectric constant κ 3% low and 37% (76 cases); Tauc gap 13% low and 23% (31 cases, and 1 with no value). Over amorphous materials of all sorts, they were 1% high and 2% for 50 bond lengths, and 1% high and 13% for 53 coordination numbers. No formation energy or thermal conductivity was compared.", "properties": {"density": {"bar": "met", "least_change_taken_as_resolved": "12%"}, "Young's modulus": {"bar": "missed, with an error in a change of 21% (23% among films), against a bar of 11% and 64% for predicting no change", "least_change_taken_as_resolved": "26%"}, "refractive index": {"bar": "missed, with an error in a change of 4.1% among films, against a bar of 3.5% and 19% for predicting no change", "least_change_taken_as_resolved": "7%"}, "dielectric constant κ": {"bar": "missed, with an error in a change of 37% (45% among films), against a bar of 15% and 90% for predicting no change", "least_change_taken_as_resolved": "57%"}, "Tauc gap": {"bar": "missed, with an error in a change of 23%, against a bar of 9% and 39% for predicting no change", "least_change_taken_as_resolved": "26%"}, "mean bond length": {"bar": "missed, with an error in a change of 2.7% among films, against a bar of 2% and 22% for predicting no change", "least_change_taken_as_resolved": "4%"}, "mean coordination number": {"bar": "missed, with an error in a change of 13% (15% among films), against a bar of 10% and 69% for predicting no change", "least_change_taken_as_resolved": "17%"}}}, "atoms_in_the_cell": {"Al": 10, "Hf": 10, "O": 65, "Ti": 15}, "density_g_per_cm3": 5.581, "youngs_modulus_gpa": 139.002, "mean_coordination": 5.629, "mean_bond_length_angstrom": 1.964, "formation_energy_ev_per_atom": -3.398, "static_dielectric_constant": 17.292, "refractive_index": 2.131, "tauc_gap_ev": 4.415, "bulk_modulus_gpa": 106.573, "shear_modulus_gpa": 54.187, "electronic_dielectric_constant": 4.354, "hse06_gap_between_levels_at_gamma_ev": 4.096, "failures": [], "structure_from_the_learned_potential": {"cubic_cell_side_angstrom": 10.434, "positions_angstrom": {"Al": [[1.954, 0.007, 7.978], [4.207, 9.133, 6.845], [8.302, 2.413, 1.59], [4.124, 1.387, 9.04], [0.09, 2.24, 6.595], [5.732, 2.522, 0.942], [2.101, 6.191, 10.032], [5.035, 5.016, 10.028], [5.115, 3.743, 6.763], [7.885, 7.996, 1.138]], "Hf": [[0.549, 1.617, 9.937], [2.296, 9.18, 0.202], [2.045, 4.51, 4.846], [9.62, 4.785, 8.373], [6.97, 9.714, 9.162], [0.212, 7.278, 2.896], [7.938, 5.307, 2.588], [1.535, 7.97, 5.745], [8.698, 8.087, 5.845], [4.752, 4.337, 3.053]], "O": [[8.69, 8.975, 10.275], [10.359, 8.252, 7.12], [4.121, 1.893, 0.326], [3.406, 10.084, 9.217], [1.072, 0.688, 6.573], [9.053, 1.481, 5.946], [8.787, 6.614, 4.175], [2.142, 7.444, 3.641], [8.419, 4.01, 4.322], [6.064, 6.207, 9.212], [1.063, 5.125, 8.963], [5.462, 8.542, 7.937], [0.866, 5.979, 5.793], [5.224, 10.105, 3.769], [1.172, 7.719, 9.674], [9.239, 6.539, 9.27], [5.404, 5.539, 6.68], [2.57, 4.314, 6.771], [9.626, 1.27, 0.903], [0.487, 8.933, 1.729], [6.763, 6.667, 1.554], [8.294, 0.831, 8.691], [2.498, 8.896, 7.279], [7.918, 8.372, 7.875], [4.553, 3.139, 5.155], [3.984, 7.918, 5.53], [2.357, 1.7, 8.711], [4.236, 2.96, 8.054], [2.335, 9.634, 4.741], [8.601, 6.056, 6.74], [6.654, 7.499, 5.704], [7.116, 1.549, 0.485], [6.882, 3.642, 1.972], [0.418, 5.115, 3.584], [0.707, 10.149, 9.251], [3.744, 5.455, 4.416], [5.916, 3.537, 9.923], [3.627, 9.12, 1.798], [1.313, 5.91, 1.238], [6.196, 8.759, 0.433], [1.121, 2.721, 5.153], [1.892, 0.669, 1.004], [6.26, 5.364, 3.899], [10.353, 8.444, 4.588], [1.531, 3.065, 0.627], [7.841, 9.72, 5.162], [6.814, 3.088, 7.083], [8.59, 3.5, 9.439], [5.788, 0.869, 8.759], [8.17, 9.185, 2.499], [4.663, 5.368, 1.328], [9.161, 6.734, 1.639], [3.479, 7.372, 0.11], [8.246, 1.215, 2.931], [0.399, 2.849, 8.277], [0.225, 0.623, 3.474], [2.974, 1.311, 3.645], [4.28, 0.4, 6.273], [4.935, 7.49, 3.17], [9.423, 3.875, 1.732], [4.783, 2.395, 2.495], [2.52, 3.743, 2.813], [6.537, 1.577, 4.744], [3.361, 4.97, 9.489], [9.545, 3.818, 6.526]], "Ti": [[2.91, 2.01, 1.757], [0.832, 4.323, 1.865], [9.498, 5.235, 5.278], [2.404, 3.701, 8.386], [4.988, 7.511, 1.269], [1.486, 0.85, 4.67], [3.568, 8.723, 3.564], [9.878, 8.148, 8.997], [7.108, 10.386, 3.738], [6.469, 6.963, 7.666], [9.682, 10.335, 2.151], [5.29, 6.57, 4.992], [7.262, 2.283, 8.968], [7.851, 2.643, 5.547], [4.648, 1.275, 4.727]]}}, "structure_relaxed_by_dft": {"cubic_cell_side_angstrom": 10.43, "positions_angstrom": {"Al": [[1.945, 0.004, 7.976], [4.208, 9.138, 6.849], [8.295, 2.41, 1.6], [4.116, 1.385, 9.035], [0.088, 2.243, 6.576], [5.723, 2.511, 0.945], [2.106, 6.192, 10.023], [5.039, 5.015, 10.029], [5.104, 3.741, 6.754], [7.879, 7.988, 1.14]], "Hf": [[0.523, 1.623, 9.908], [2.283, 9.176, 0.211], [2.051, 4.508, 4.829], [9.623, 4.797, 8.354], [6.982, 9.731, 9.176], [0.222, 7.275, 2.896], [7.938, 5.302, 2.593], [1.536, 7.956, 5.755], [8.699, 8.076, 5.852], [4.769, 4.314, 3.069]], "O": [[8.699, 8.981, 10.291], [10.361, 8.244, 7.122], [4.11, 1.913, 0.319], [3.398, 10.088, 9.216], [1.078, 0.698, 6.569], [9.045, 1.47, 5.947], [8.779, 6.598, 4.184], [2.147, 7.422, 3.652], [8.423, 3.997, 4.306], [6.052, 6.221, 9.222], [1.072, 5.131, 8.947], [5.469, 8.557, 7.94], [0.868, 5.962, 5.791], [5.223, 10.109, 3.764], [1.178, 7.717, 9.665], [9.24, 6.537, 9.278], [5.396, 5.534, 6.688], [2.591, 4.318, 6.751], [9.629, 1.288, 0.914], [0.5, 8.927, 1.721], [6.757, 6.656, 1.554], [8.311, 0.85, 8.704], [2.499, 8.9, 7.273], [7.924, 8.385, 7.885], [4.551, 3.146, 5.134], [3.995, 7.926, 5.532], [2.34, 1.708, 8.709], [4.234, 2.953, 8.051], [2.321, 9.622, 4.737], [8.624, 6.052, 6.75], [6.662, 7.48, 5.725], [7.115, 1.542, 0.49], [6.864, 3.627, 1.991], [0.419, 5.122, 3.571], [0.693, 10.145, 9.242], [3.755, 5.456, 4.415], [5.928, 3.54, 9.926], [3.607, 9.12, 1.812], [1.308, 5.909, 1.229], [6.198, 8.754, 0.439], [1.109, 2.726, 5.131], [1.88, 0.677, 0.985], [6.27, 5.368, 3.903], [10.35, 8.43, 4.592], [1.516, 3.069, 0.61], [7.835, 9.709, 5.16], [6.8, 3.082, 7.072], [8.59, 3.512, 9.422], [5.79, 0.878, 8.765], [8.167, 9.177, 2.498], [4.662, 5.352, 1.338], [9.154, 6.734, 1.652], [3.478, 7.366, 0.121], [8.245, 1.211, 2.936], [0.402, 2.871, 8.25], [0.219, 0.603, 3.467], [2.956, 1.301, 3.623], [4.274, 0.408, 6.264], [4.936, 7.484, 3.173], [9.411, 3.872, 1.738], [4.778, 2.371, 2.501], [2.515, 3.737, 2.805], [6.53, 1.578, 4.735], [3.368, 4.973, 9.48], [9.512, 3.806, 6.517]], "Ti": [[2.895, 2.008, 1.752], [0.831, 4.319, 1.853], [9.499, 5.218, 5.269], [2.41, 3.708, 8.372], [4.996, 7.495, 1.275], [1.479, 0.84, 4.664], [3.561, 8.71, 3.568], [9.876, 8.147, 8.999], [7.108, 10.378, 3.736], [6.465, 6.978, 7.673], [9.671, 10.325, 2.134], [5.286, 6.557, 4.998], [7.254, 2.3, 8.96], [7.85, 2.639, 5.538], [4.645, 1.268, 4.71]]}}, "run_times": ["melt and quench on the learned potential PET-MAD-S 1.6 (with VASP's single points, to correct its pressure), 6 runs (97 to 100 atoms): 5,491 to 8,032 s each on 4 vCPUs (AMD EPYC, Intel Xeon).", "r²SCAN+rVV10 relaxation in VASP, 6 runs (97 to 100 atoms): 359 to 1,849 s each on 16 vCPUs (AMD EPYC, Intel Xeon).", "r²SCAN response to a field in VASP, 4 runs (97 to 100 atoms): 943 to 2,011 s each on 16 vCPUs (AMD EPYC, Intel Xeon).", "r²SCAN+rVV10 force constants in VASP, 4 runs (97 to 100 atoms): 540 to 2,968 s each on 16 vCPUs (AMD EPYC, Intel Xeon).", "r²SCAN+rVV10 elastic constants in VASP, 5 runs (97 to 100 atoms): 1,255 to 1,951 s each on 16 vCPUs (AMD EPYC, Intel Xeon).", "HSE06 levels in VASP, 4 runs (97 to 100 atoms): 185 to 279 s each on 16 vCPUs (AMD EPYC, Intel Xeon).", "r²SCAN optical spectrum in VASP, 4 runs (97 to 100 atoms): 516 to 1,035 s each on 16 vCPUs (AMD EPYC, Intel Xeon).", "r²SCAN+rVV10 elastic constants in VASP, with no result: 1,637 s on 16 vCPUs (AMD EPYC)."]}